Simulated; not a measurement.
{"formula": "Ti2TaPd3", "space_group": "Cmmm", "property": "Bader charges", "method": {"name": "r²SCAN, with Bader's analysis of the density", "program": "our DFT code", "known_error": "In our tests on over 100 crystals, our DFT code's and VASP's mean charges of an element differed by 0.01 e in the median, and by about 0.3 e at most, in perchlorates, where our DFT code's match a calculation with all the electrons."}, "notes": ["Sites are numbered by element in the order of the structure's list, and are given only where an element's atoms differ by 0.05 e or more.", "A Bader charge is not an oxidation state: in a salt it's usually smaller, and in an alloy it also counts how the atoms share the space.", "Our own script averages the atoms' charges, and gives any maximum of the density on a bond between two like atoms of a non-metal or metalloid to those atoms.", "Electrons between the atoms, as in an electride, count as an atom's unless the density has a maximum there.", "The values leave out spin–orbit coupling.", "The remaining notes are on the crystal's structure and ground state.", "r²SCAN can give a metal moments that are too large, or that the real one lacks, and can choose the wrong order."], "structure": {"cell": {"a": 3.977, "b": 11.881, "c": 3.962}, "sites": [["Ti", "4i", 0, 0.3347, 0], ["Ta", "2a", 0, 0, 0], ["Pd", "2c", 0.5, 0, 0.5], ["Pd", "4j", 0, 0.1672, 0.5]], "relaxed_in": "r²SCAN", "starting_structure": "a calculated one from the Alexandria database"}, "values": {"mean_charges_e": {"Ti": 1.26, "Ta": 0.81, "Pd": -1.11}, "charges_of_unlike_sites_e": {"Pd1": -1.05, "Pd2": -1.13}, "mean_basin_volumes_Å3": {"Ti": 10.6, "Ta": 15.7, "Pd": 18.9}}, "ground_state": {"method": "r²SCAN", "program": "our DFT code", "energy_above_hull_meV_per_atom": 85, "magnetic_order": "antiferromagnetic"}, "run_times": {"this_property": ["Our DFT code, r²SCAN single point with Bader charges (12 atoms, 540 k-points, spin-polarised): 37 s on 16 vCPUs (AMD EPYC)."]}}